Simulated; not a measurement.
{"formula": "ScMgZr2", "space_group": "P4mm", "property": "plasma frequency and Fermi velocity", "method": {"name": "r²SCAN", "program": "The DFT code and BoltzTraP2 26.3.1", "known_error": "In our tests on 28 metals, its plasma frequencies missed the measured ones by 13% in the median and were mostly too high, most of all in the magnets Fe and FeSn, at 1.7 and 2.6 times the measured."}, "notes": ["BoltzTraP2 interpolated the bands from 1276 irreducible k-points. The sums over the Fermi surface are at 300 K, without spin–orbit coupling. The plasma frequency is Drude's, unscreened. All electrons are taken to have one mean free path λ, which isn't calculated. Correlations that make electrons heavier are left out."], "structure": {"cell": {"a": 3.219, "c": 9.009}, "sites": [["Sc", "1a", 0, 0, 0], ["Mg", "1b", 0.5, 0.5, 0.2545], ["Zr", "1a", 0, 0, 0.5068], ["Zr", "1b", 0.5, 0.5, 0.7543]], "relaxed_in": "r²SCAN", "starting_structure": "a calculated one from the Alexandria database"}, "values": {"plasma_frequency_eV": 2.81, "rms_fermi_velocity_1e5_m_per_s": 2.51, "resistivity_times_mean_free_path_1e-16_ohm_m2": 17.7, "lowest_plasma_frequency_eV": 1.91, "highest_plasma_frequency_eV": 3.17, "resistivity_times_mean_free_path_along_best_axis_1e-16_ohm_m2": 13.9, "resistivity_times_mean_free_path_along_worst_axis_1e-16_ohm_m2": 39.6}, "ground_state": {"method": "r²SCAN", "program": "dft", "energy_above_hull_meV_per_atom": 45, "magnetic_order": "none"}, "notes_on_the_results": {"notes": ["The plasma frequency is 3.17 eV in the ab plane and 1.91 along c, with a root mean square of 2.81. On their own k-mesh, these sums have 1.12 states per eV and atom at the Fermi level.", "The resistivity times λ is 13.9 × 10⁻¹⁶ Ω m² in the ab plane and 39.6 along c, with a harmonic mean of 17.7."]}, "run_times": {"this_property": ["r²SCAN single point with band energies, 6 runs (4 atoms, 432 k-points): from 12 s (bands at 90 k-points) to 26 s (bands at 320 k-points) on 4 vCPUs (AMD EPYC), summing to 2.0 min.", "r²SCAN single point with band energies (4 atoms, 432 k-points, bands at 1,276 k-points): 14 s on 16 vCPUs (AMD EPYC).", "BoltzTraP2, band interpolation and Boltzmann transport, 4 runs (4 atoms, 5 bands): from 3 s (90 irreducible k-points) to 13 s (1,276 irreducible k-points) on 4 vCPUs (AMD EPYC), summing to 25 s.", "Together these used 13 vCPU-minutes."]}}